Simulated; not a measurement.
{"formula": "LaRu4Sb12", "space_group": "Im-3", "property": "relaxed structure and ground state", "method": {"name": "LAK", "program": "VASP 6.6.1", "in_general": "The crystal is relaxed with density functional theory in VASP, a plane-wave PAW code, using LAK, a meta-GGA functional, with spin. DFT starts from a learned potential's guess (PET-MAD or PET-OMat) where that lies near the starting structure, and from the starting structure too where the guess goes far. A few collinear magnetic orders are tried wherever a moment survives, and the relaxation keeps the starting symmetry unless such an order lowers it. All this is at 0 K, for perfectly ordered crystals, without zero-point energy, spin–orbit coupling, a Hubbard U or long-range dispersion forces. VASP gives the energies, forces and stresses, and our own optimiser moves the atoms and the cell, with the stress corrected for the finite cutoff."}, "structure": {"cell": {"a": 9.5}, "sites": [["La", "2a", 0, 0, 0], ["Ru", "8c", 0.25, 0.25, 0.25], ["Sb", "24g", 0, 0.1577, 0.3409]], "relaxed_in": "LAK", "starting_structure": "a calculated one from the Materials Project", "before_relaxation": {"space_group": "Im-3", "cell": {"a": 9.337}, "sites": [["La", "2a", 0, 0, 0], ["Ru", "8c", 0.25, 0.25, 0.25], ["Sb", "24g", 0, 0.1586, 0.3412]]}}, "values": {"volume_Å3_per_atom": 25.22, "density_g_per_cm3": 7.76, "formation_energy_eV_per_atom": -0.357, "band_gap_eV": 0.0, "magnetic_order": "none"}, "notes_on_the_results": {"notes": ["Relaxed LaRu₄Sb₁₂: space group Im-3, 17 atoms in the primitive cell, 25.22 Å³ per atom, 7.76 g/cm³", "Neighbours: La has 12 Sb at 3.57 Å [distorted icosahedron]. Ru has 6 Sb at 2.67 Å [octahedron, angles 84 to 96°]. Sb has 2 Ru at 2.67 Å (125° apart), 2 Sb at 3.00 and 3.02 Å and 1 La at 3.57 Å.", "Formation energy: −0.357 eV per atom, from double hcp La (space group P6_3/mmc, antiferromagnetic in LAK, unlike the real metal), hcp Ru (space group P6_3/mmc) and rhombohedral Sb (space group R-3m).", "Magnetism: no moments survive from a start with parallel spins.", "Band gap (LAK): none, so it is a metal. Its Fermi level lies about 0.8 eV below a gap of about 0.3 eV, with 1 hole between them for every 17 atoms. The density of states at the Fermi level, averaged over about 0.1 eV, is 0.52 per eV per atom."]}, "run_times": {"this_calculation": ["VASP, LAK single point (17 atoms, 3×3×3 k-mesh, spin-polarised, light settings): 15 min on 4 vCPUs (AMD EPYC).", "VASP, LAK single point (17 atoms, 5×5×5 k-mesh): 15 min on 16 vCPUs (AMD EPYC).", "The learned potential PET-OMat, finite-difference Hessian to precondition DFT's relaxation (17 atoms): 11 s on 4 vCPUs (AMD EPYC).", "VASP, LAK relaxation (17 atoms, 4×4×4 k-mesh, 4 steps): 17 min on 16 vCPUs (AMD EPYC).", "VASP, LAK single point with band energies (17 atoms, 5×5×5 k-mesh, bands at 23 k-points): 21 min on 16 vCPUs (AMD EPYC).", "Together these used 15 vCPU-hours."]}}